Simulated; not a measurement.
{"formula": "Ta3N5", "space_group": "Cmcm", "property": "a dopant's or impurity's charge states, levels and formation energy", "of": {"defect": "C on N's site", "site": ["N", "4c", 0, 0.763, 0.25]}, "series": ["Guests on N's site in Ta3N5 (Cmcm)", "C on N's site in different crystals"], "results": {"r²SCAN": {"method": {"name": "r²SCAN supercell at one k-point, searched from several starting structures in PBEsol, corrected for its size, and set against HSE06's band edges, with the energies of the states that are stable or nearly so from a larger supercell of 160 atoms", "program": "VASP 6.6.1 for the supercells and the alignment of the band edges, and our DFT code for the host's permittivities, gap in HSE06 and competing phases, with our own scripts for the search, the relaxations and the size correction", "known_error": "As it's run here, 23 levels of single acceptors were 0.20 eV from measured ones on average, or 48% of their mean depth, and mostly too deep. It gave no value for 1 more, which may be the harder ones. The tests of the method as it's run here weren't blind: the calculation, and our rules for which values count, were refined after results on those cases had been seen, though nothing was fitted to them. With earlier builds and no larger supercell, a blind test missed our pass mark on 15 acceptors, whose depths were 0.20 eV from measured ones on average (75% of the mean depth), and mostly too large. Formation energies were checked only for 8 interstitial 3d metals in Si, and were 0.43 eV (16%) from measured ones on average, and mostly too low.", "formation_energies": "They are VASP's, all lowered by 0.28 eV, which is our DFT code's difference from it on single points at a charge of +5, each with its own elements. That is because VASP's PAW files here are lighter."}, "values": {"host_band_gap_in_HSE06_eV": 2.27, "stable_charges": [5, -1], "further_charges_may_be_stable": true, "transition_levels": [{"charges": "+5/-1", "above_valence_band_eV": 1.14, "below_conduction_band_eV": 1.13}], "formation_energy_with_fermi_level_at_valence_band_top_eV": {"+5": -3.63, "+4": -2.25, "-1": 3.23}, "formation_energy_with_fermi_level_in_mid_gap_eV": null, "growth_for_these_energies": {"chemical_potentials_from_elements_at_0_K_eV": {"C": 0.0, "N": -0.98}, "in_equilibrium_with": ["elemental C", "solid Ta₃N₄ (structure from our own calculations)"]}}, "bader_charges": {"method": "Bader's partition of r²SCAN's density in our DFT code, on VASP's structures and spins, in units of e. They are usually much smaller than formal charges.", "by_the_cell's_charge": {"+5": {"guest": 0.63, "atom_that_it_replaces": -1.68, "nearest_neighbours": [{"element": "N", "count": 2, "mean_charge": -1.47, "in_the_perfect_crystal": -1.56}]}, "−1": {"guest": -1.77, "atom_that_it_replaces": -1.68, "nearest_neighbours": [{"element": "Ta", "count": 4, "mean_charge": 2.63, "in_the_perfect_crystal": 2.71}]}}}, "second_code": {"method": "Our DFT code repeated the stable states in r²SCAN as single points on VASP's structures and spins, with its own PAW files and its own energies of the elements. It then searched each for a lower electronic state, with the spin free and the atoms held. The structures, the band edges, any change in a larger supercell and any hydrogen-like estimate are taken from the first calculation, so those aren't checked.", "search_by_charge": {"+5": "It found no state more than 0.05 eV lower.", "−1": "It found no state more than 0.05 eV lower."}}}, "HSE06": {"method": {"name": "HSE06 supercell at one k-point, with the atoms relaxed from where r²SCAN left them after a search in PBEsol, and corrected for its size, with r²SCAN's changes of energy in a larger supercell of 160 atoms", "program": "Our DFT code, after the semilocal runs in VASP 6.6.1, with our own scripts for the search, the relaxations and the size correction", "known_error": "As it's run here, 22 levels of single acceptors were 0.12 eV from measured ones on average, or 29% of their mean depth. It gave no value for 2 more, which may be the harder ones. The tests of the method as it's run here weren't blind: the calculation, and our rules for which values count, were refined after results on those cases had been seen, though nothing was fitted to them."}, "values": {"host_band_gap_eV": 2.27, "stable_charges": [5, -1], "further_charges_may_be_stable": true, "transition_levels": [{"charges": "+5/-1", "above_valence_band_eV": 1.26, "below_conduction_band_eV": 1.01}]}}, "DD-RSH-CAM": {"method": {"name": "DD-RSH-CAM supercell at one k-point, with the atoms relaxed from where r²SCAN left them after a search in PBEsol, and corrected for its size, with r²SCAN's changes of energy in a larger supercell of 160 atoms", "program": "Our DFT code, after the semilocal runs in VASP 6.6.1, with our own scripts for the search, the relaxations and the size correction", "known_error": "As it's run here, 20 levels of single acceptors were 0.53 eV from measured ones on average, or 122% of their mean depth, and mostly too deep. We count that as a miss. It gave no value for 4 more, which may be the harder ones. The tests of the method as it's run here weren't blind: the calculation, and our rules for which values count, were refined after results on those cases had been seen, though nothing was fitted to them."}, "values": {"host_band_gap_eV": 2.31, "stable_charges": [5, -1], "further_charges_may_be_stable": true, "transition_levels": [{"charges": "+5/-1", "above_valence_band_eV": 1.33, "below_conduction_band_eV": 0.98}]}}}, "explaining_quantities": {"about": "These are for the first supercell, and the charges that came out stable, except those whose energy is only an estimate. Each functional relaxes from the last one's structure, and stops once it's predicted to gain under 8 meV more (16 in r²SCAN, after its first step), so distances may be a few hundredths of an Å off its own minimum, or still the last one's. One k-point can split bonds that should be equal, by as much as 6% for a soft centre in a narrow gap, and so a splitting of that size doesn't show a real distortion. A guest's move off its site may be false too. Orbitals are Kohn–Sham ones at the supercell's one k-point, which misses the band edges, and count from that functional's own valence-band top with no correction for the cell's charge, so they aren't transition levels. The nearest atoms needn't all be bonded.", "host_band_edges_on_r²SCAN's_structure_with_the_mean_potentials_aligned": {"r²SCAN": {"valence_band_top_eV": 0.0, "conduction_band_bottom_eV": 1.58}, "HSE06": {"valence_band_top_eV": -0.42, "conduction_band_bottom_eV": 1.85}}, "host_static_permittivity_in_r²SCAN_principal_values": [33.6, 38.1, 57.0], "r²SCAN": {"moments_and_shares": "within VASP's atomic spheres", "nearest_atoms_of_the_replaced_atom_Å": {"Ta": [2.05, 2.06, 2.23, 2.23]}, "by_charge": {"+5": {"nearest_atoms_Å": {"N": [1.37], "Ta": [2.31, 2.43]}, "guest_off_its_site_Å": 2.21, "largest_move_of_a_host_atom_Å": 0.33, "the_cell's_moment_μB": 0, "highest_filled_orbital": {"eV": -0.29, "percent_on_the_guest": 0}, "lowest_empty_orbital": {"eV": 1.68, "percent_on_the_guest": 1}}, "-1": {"no_atom_moved_in_this_functional": true, "nearest_atoms_Å": {"Ta": [2.05, 2.06, 2.17, 2.17]}, "guest_off_its_site_Å": 0.01, "largest_move_of_a_host_atom_Å": 0.06, "the_cell's_moment_μB": 0, "highest_filled_orbital": {"eV": -0.11, "percent_on_the_guest": 9}, "lowest_empty_orbital": {"eV": 2.07, "percent_on_the_guest": 0}}}}, "HSE06": {"moments_and_shares": "Hirshfeld's and Voronoi's, in our DFT code", "nearest_atoms_of_the_replaced_atom_Å": {"Ta": [2.05, 2.06, 2.23, 2.23]}, "by_charge": {"+5": {"nearest_atoms_Å": {"Ta": [2.31, 2.42]}, "guest_off_its_site_Å": 2.22, "largest_move_of_a_host_atom_Å": 0.33, "the_cell's_moment_μB": 0, "highest_filled_orbital": {"eV": -0.3, "percent_on_the_guest": 0}, "lowest_empty_orbital": {"eV": 2.38, "percent_on_the_guest": 2}}, "-1": {"nearest_atoms_Å": {"Ta": [2.05, 2.06, 2.16, 2.17]}, "guest_off_its_site_Å": 0.01, "largest_move_of_a_host_atom_Å": 0.06, "the_cell's_moment_μB": 0, "highest_filled_orbital": {"eV": -0.11, "percent_on_the_guest": 14}, "lowest_empty_orbital": {"eV": 2.77, "percent_on_the_guest": 2}}}}, "DD-RSH-CAM": {"moments_and_shares": "Hirshfeld's and Voronoi's, in our DFT code", "nearest_atoms_of_the_replaced_atom_Å": {"Ta": [2.05, 2.06, 2.23, 2.23]}, "by_charge": {"+5": {"nearest_atoms_Å": {"Ta": [2.31, 2.43]}, "guest_off_its_site_Å": 2.22, "largest_move_of_a_host_atom_Å": 0.34, "the_cell's_moment_μB": 0, "highest_filled_orbital": {"eV": -0.3, "percent_on_the_guest": 0}, "lowest_empty_orbital": {"eV": 2.41, "percent_on_the_guest": 2}}, "-1": {"no_atom_moved_in_this_functional": true, "nearest_atoms_Å": {"Ta": [2.05, 2.07, 2.17, 2.17]}, "guest_off_its_site_Å": 0.01, "largest_move_of_a_host_atom_Å": 0.06, "the_cell's_moment_μB": 0, "highest_filled_orbital": {"eV": -0.08, "percent_on_the_guest": 17}, "lowest_empty_orbital": {"eV": 2.83, "percent_on_the_guest": 2}}}}}, "structure": {"host": {"relaxed_in": "r²SCAN", "relaxed_by": "our DFT code", "cell": {"a": 3.872, "b": 10.262, "c": 10.298}, "sites": [["Ta", "4c", 0, 0.1966, 0.25], ["Ta", "8f", 0, 0.1334, 0.56], ["N", "4c", 0, 0.763, 0.25], ["N", "8f", 0, 0.047, 0.1187], ["N", "8f", 0, 0.3079, 0.0741]], "starting_structure": "a measured one from the Crystallography Open Database"}, "defect_in_r²SCAN": {"supercell_vectors_Å": [[0.0, -10.262, 0.0], [0.0, 0.0, 10.298], [-9.681, -5.131, 0.0]], "the_16_nearest_atoms_from_the_guest_by_charge_Å": {"+5": [["N", -0.01, 0.69, -1.16], ["N", -0.01, 0.76, 1.14], ["Ta", 0.0, -1.18, 1.98], ["Ta", 0.0, -1.18, -2.12], ["Ta", 0.0, 2.51, -0.09], ["N", 1.86, -1.77, 1.55], ["N", -1.87, -1.76, 1.56], ["N", -1.86, -1.76, -1.69], ["N", 1.86, -1.77, -1.69], ["N", 1.93, 3.02, -0.08], ["N", -1.94, 3.04, -0.08], ["Ta", 0.0, 1.68, 3.19], ["N", 0.0, -0.21, 3.7], ["Ta", -2.22, -2.99, -0.07], ["Ta", 2.23, -3.0, -0.07], ["N", 0.01, -0.2, -3.81]], "-1": [["Ta", 1.94, -0.68, -0.01], ["Ta", -1.95, -0.68, 0.0], ["Ta", 0.01, 1.02, -1.91], ["Ta", 0.01, 1.02, 1.91], ["N", -1.95, 0.45, 1.84], ["N", -1.95, 0.45, -1.85], ["N", 1.97, 0.46, 1.84], ["N", 1.97, 0.46, -1.85], ["N", 0.01, 2.91, 1.35], ["N", 0.01, 2.91, -1.35], ["N", -1.94, -2.22, 1.35], ["N", -1.94, -2.22, -1.36], ["N", 1.95, -2.22, -1.35], ["N", 1.96, -2.22, 1.35], ["N", 0.01, -0.74, 3.33], ["N", 0.01, -0.75, -3.33]]}}}, "notes": {"on all the methods": ["Charges from +5 to −1 were calculated, in a supercell of 80 atoms whose images lie 10.3 Å apart. There, at one mean-value k-point, away from Γ, VASP relaxed 156 defect structures with PBEsol, and then, with r²SCAN, the best at each charge that the defect held. A relaxation stops, often at its first step in the second functional, once it is predicted to gain under 4 meV more in the first or 8 meV in the second (16 after its first step), and that gain is counted. One that runs out of steps may have up to 50 meV left. The size correction (after Kumagai and Oba) uses a static permittivity of 34 to 57 by axis. Of the structures in PBEsol, 28 began from random distortions on the reported site, at charges of +5, +4 and −1, and seven of these came to no usable end. Where PBEsol left other forms near the best there, the lowest few were relaxed in r²SCAN too. Last, one in PBEsol began from the best structure of a nearby charge. That stage found no clearly lower state that is counted. Each of three sites of N had its own search through the charges. The numbers here are for the site N1, on which the defect costs least in PBEsol at a charge of −1.", "At a charge of +5 the correction for the cell's size is 0.7 eV. It takes the charge as a point, and hasn't been tested here at so high a charge, so what rests on that state is less sure than usual.", "The levels on the other sites are only for information, and are from r²SCAN's energies in the first supercell, counted from HSE06's valence-band top. On N3 it costs 0.02 eV more in mid-gap, and has (+5/−1) unsettled at 1.17 eV. On N2 it costs 0.03 eV less in mid-gap, and has (+5/+3) at 1.05 eV; (+3/−1) unsettled at 1.28 eV. So a lower state on another site may have been missed.", "No charge more positive than +5 was calculated, though it may reach one, so a level may be missing, and the formation energy too high.", "At a charge of +5 it has moved so far that it is really an interstitial beside a vacancy.", "Only the nearest neighbours are listed, so longer bonds may be left out.", "An element's sites are numbered in the order in which the structure lists them.", "Every value leaves out spin–orbit coupling, which in r²SCAN hardly changes the host's gap.", "The host was relaxed with its symmetry kept. On a coarser k-mesh that both codes took, VASP's gap with the supercell's PAW files differs from our DFT code's in HSE06 by −0.074 eV (−3.2%), and in DD-RSH-CAM by −0.147 eV (−6.4%). The conduction-band bottom is set by our DFT code's gap, so depths below it from VASP's cells would change by as much against VASP's own.", "DD-RSH-CAM's share of exact exchange comes from the electronic permittivity in r²SCAN, and wasn't made self-consistent. Fitted to the screening in the random-phase approximation on r²SCAN's bands, its inverse range is 1.43 Å⁻¹.", "The search can still miss a lower structure. In 91 settled defects of a random sample, twelve further random starting structures at each charge that they held lowered the least energy at some Fermi level by over 0.1 eV in 11, in r²SCAN's first supercell. The median of those falls was 0.4 eV (17% of the gap), and the largest 1.9 eV. Counting unstable charges too, 27 of 424 states fell by over 0.1 eV. This record's values include no such further random structures.", "To scale any error here, 0.1 eV is 4.4% of this crystal's gap in HSE06. The tests and other runs of ours that the methods' notes cite mostly used earlier builds of the programs."], "on r²SCAN": ["Aligned by the mean electrostatic potential, HSE06's valence-band top lies 0.42 eV below r²SCAN's, and its conduction-band bottom 0.26 eV above r²SCAN's, whose gap is 1.58 eV with the supercell's settings. Unless it is said below, a deep level stays put while those edges move, so its depth changes by that edge's shift.", "With r²SCAN, VASP also relaxed the states that are stable or nearly so in a larger supercell, of 160 atoms whose images lie 12.9 Å apart, and corrected them likewise. That changed their energies by −0.03 eV at +5, −0.09 eV at +4, +0.02 eV at +3, +0.03 eV at +2, +0.03 eV at +1, +0.02 eV at 0 and 0.00 eV at −1. The results include those changes, while the structures are the first cell's. Any other charge takes the change of the nearest one that was repeated. Counting from the valence-band top, the first cell alone gave (+5/−1) unsettled at 1.14 eV.", "The level (+5/−1) is where those two charges cross, but the charge 0 may be stable between them, since its hole might trap itself in so polar a crystal, and no distortion that would trap it was calculated. Whatever that state's energy, the charges +1 and −1 cross 0.37 eV above the valence-band top and 1.90 eV below the conduction-band bottom, so the acceptor level is at least that deep. The charge of +5 may not be stable at all, since the state at a charge of 0 may lie lower.", "At a charge of −1, it has 4 Ta at 2.05 to 2.17 Å, where N had 4 Ta at 2.05 to 2.23 Å. At a charge of +5, it has 2 N at 1.36 Å and 1 Ta at 2.31 Å, where N had 4 Ta at 2.05 to 2.23 Å (of which 3 Ta are now 2.43 to 3.74 Å away), and lies 2.2 Å off the site.", "By these energies the crystal can't form from N₂ at 1000 K and 1 bar (−1.03 eV for N), so the growth that needs the least of that gas is taken, whether or not it is the best.", "These further numbers aren't settled. By r²SCAN's own states, at +5, +4, +3, +2, +1, 0 and −1, (0/−1) lies 0.06 eV inside the valence band, and (+5/−1) lies 1.13 eV below the conduction-band bottom. A carrier in a wide orbital is counted from its band edge there, and moves with it from r²SCAN to HSE06. The energy of so spread a hole depends on the cell. At its one k-point, the perfect crystal's highest filled level lies 0.22 eV below the valence-band top.", "These numbers aren't settled, and are only for information. In mid-gap the formation energy came out at 2.04 eV.", "With the Fermi level at the valence-band top, the formation energy is −0.26 eV at a charge of +3, 1.05 eV at +2 and 2.48 eV at +1. By these runs those charges are never stable.", "With the Fermi level less than 0.73 eV above the valence-band top its energy is below zero, so it would form until it had pushed the Fermi level back.", "The chemical potentials rest on energies at 0 K in r²SCAN, by our DFT code, of the elements, the host and any competing phases, each relaxed within its symmetry and searched for lower magnetic states in small cells. Those phases were picked from lists of known and predicted crystals by earlier calculations and learned potentials' estimates, so one may have been missed. Unmeasured cells that seem to be only the host with a little of the guest weren't counted.", "The potentials depend on a compound of which our lists have no measured structure. If it isn't really so stable, the defect would usually cost less."], "on HSE06": ["Our DFT code then relaxed the perfect cell and seven of the defect's structures in HSE06, on the same lattice. The perfect cell's atoms moved by up to 0.01 Å, which gained 0.03 eV, and the defect's structures were given the same moves beforehand. The valence-band top and the gap of 2.27 eV are HSE06's by our DFT code for the crystal's own cell, whose atoms were relaxed likewise, but on a k-mesh and with its symmetry kept. That hardly changed the gap.", "At each structure's end our DFT code searched for a lower electronic state, with the net spin free. The atoms were held in that search, so it can miss a state that is lower only once they have moved. For the states that count it found none more than 0.03 eV lower.", "With r²SCAN, VASP also relaxed the states that are stable or nearly so in a larger supercell, of 160 atoms whose images lie 12.9 Å apart, and corrected them likewise. That changed their energies by −0.03 eV at +5, −0.09 eV at +4, +0.02 eV at +3, +0.03 eV at +2, +0.03 eV at +1, +0.02 eV at 0 and 0.00 eV at −1. HSE06 wasn't run in that cell, and its energies at those charges are given the same changes. Any other charge takes the change of the nearest one that was repeated.", "As the Fermi level rises through the gap, the defect's charge goes from +5 to −1. (+5/−1) lies 1.26 eV above the valence-band top and 1.01 eV below the conduction-band bottom. It takes more than one electron at once (negative U), and there the charge +4 lies 0.24 eV higher, +3 lies 1.19 eV higher, +2 lies 1.30 eV higher, +1 lies 1.56 eV higher and 0 lies 1.02 eV higher.", "Counting from the valence-band top, the study from r²SCAN's energies, in the same gap, has (+5/−1) unsettled at 1.14 eV.", "At a charge of −1, it has 4 Ta at 2.05 to 2.17 Å, where N had 4 Ta at 2.05 to 2.23 Å.", "The defect's own relaxation in HSE06 gained 0.05 eV at +5, 0.05 eV at +4, 0.04 eV at +3, 0.01 eV at +2, 0.02 eV at +1, 0.07 eV at 0 and 0.00 eV at −1."], "on DD-RSH-CAM": ["Our DFT code then relaxed the perfect cell and seven of the defect's structures in DD-RSH-CAM, on the same lattice. The perfect cell's atoms moved by up to 0.01 Å, which gained 0.04 eV, and the defect's structures were given the same moves beforehand. The valence-band top and the gap of 2.31 eV are DD-RSH-CAM's by our DFT code for the crystal's own cell, whose atoms were relaxed likewise, but on a k-mesh and with its symmetry kept. That widened the gap by 0.01 eV. DD-RSH-CAM's share of exact exchange falls from 100% at short range to 11% at long range, which is the inverse of the crystal's electronic permittivity, and is half way between at 0.3 Å. Where a band edge is made of d levels whose shell isn't full, DD-RSH-CAM's gap can be far too wide: by 1 to 3 eV in the monoxides from MnO to NiO (Liu et al., 2020, J. Phys.: Condens. Matter 32, 015502). In our tests it is 0.7 eV too wide in TiO₂, whose shell is empty, and in LiCoO₂, whose cobalt has no moment, it is 6.5 eV where HSE06 gives 4.2.", "At each structure's end our DFT code searched for a lower electronic state, with the net spin free. The atoms were held in that search, so it can miss a state that is lower only once they have moved. For the states that count it found none more than 0.03 eV lower.", "With r²SCAN, VASP also relaxed the states that are stable or nearly so in a larger supercell, of 160 atoms whose images lie 12.9 Å apart, and corrected them likewise. That changed their energies by −0.03 eV at +5, −0.09 eV at +4, +0.02 eV at +3, +0.03 eV at +2, +0.03 eV at +1, +0.02 eV at 0 and 0.00 eV at −1. DD-RSH-CAM wasn't run in that cell, and its energies at those charges are given the same changes. Any other charge takes the change of the nearest one that was repeated.", "As the Fermi level rises through the gap, the defect's charge goes from +5 to −1. (+5/−1) lies 1.33 eV above the valence-band top and 0.98 eV below the conduction-band bottom. It takes more than one electron at once (negative U), and there the charge +4 lies 0.19 eV higher, +3 lies 1.09 eV higher, +2 lies 1.29 eV higher, +1 lies 1.55 eV higher and 0 lies 1.01 eV higher.", "Counting from the valence-band top, the study from r²SCAN's energies, in HSE06's gap of 2.3 eV, has (+5/−1) unsettled at 1.14 eV.", "At a charge of −1, it has 4 Ta at 2.05 to 2.17 Å, where N had 4 Ta at 2.05 to 2.23 Å.", "The defect's own relaxation in DD-RSH-CAM gained 0.06 eV at +5, 0.07 eV at +4, 0.05 eV at +3, 0.02 eV at +2, 0.03 eV at +1, 0.07 eV at 0 and 0.00 eV at −1."]}, "run_times": ["HSE06 single point, with a search for lower states, in our DFT code (80 atoms): 674 s on 8 vCPUs (AMD EPYC).", "HSE06 relaxation, with a search for lower states, in our DFT code, 8 runs (80 atoms): 423 to 5,221 s each on 8 vCPUs (AMD EPYC, Intel Xeon).", "HSE06 band edges of the host in our DFT code (16 atoms): 33 s on 16 vCPUs (AMD EPYC).", "HSE06 relaxation of the host's own cell in our DFT code (16 atoms): 104 s on 8 vCPUs (AMD EPYC).", "HSE06 band edges of the host in our DFT code (16 atoms): 78 s on 8 vCPUs (AMD EPYC).", "DD-RSH-CAM single point, with a search for lower states, in our DFT code (80 atoms): 1,244 s on 8 vCPUs (Intel Xeon).", "DD-RSH-CAM relaxation, with a search for lower states, in our DFT code, 8 runs (80 atoms): 615 to 8,554 s each on 8 vCPUs (AMD EPYC, Intel Xeon).", "DD-RSH-CAM band edges of the host in our DFT code (16 atoms): 43 s on 16 vCPUs (AMD EPYC).", "DD-RSH-CAM relaxation of the host's own cell in our DFT code (16 atoms): 138 s on 8 vCPUs (AMD EPYC).", "DD-RSH-CAM band edges of the host in our DFT code (16 atoms): 245 s on 8 vCPUs (Intel Xeon).", "HSE06 single point of a reference in our DFT code, 2 runs (2 to 4 atoms): 8 to 26 s each on 8 vCPUs (AMD EPYC).", "r²SCAN single point, with a search for lower states, in our DFT code, 3 runs (80 atoms): 84 to 107 s each on 8 vCPUs (AMD EPYC, Intel Xeon).", "r²SCAN single point of a reference in our DFT code, 2 runs (2 to 4 atoms): 3 to 4 s each on 8 vCPUs (AMD EPYC)."]}